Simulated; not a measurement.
{"formula": "Ca2Ru2SnSi", "space_group": "P4mm", "property": "electric field gradients and quadrupole couplings", "method": {"name": "r²SCAN", "program": "dft", "known_error": "In our tests on 74 crystals, 83 quadrupole couplings of various elements lay typically 10% from the measured ones, and within 25% four times in five, though small ones can be far off."}, "notes": ["The gradients are for atoms at rest. Vzz is the tensor's principal value of largest size. A coupling is the size of eQVzz/h, for the isotope's tabulated quadrupole moment Q (Stone, IAEA, INDC(NDS)-0833, 2021). A site's number counts its element's sites in the structure's order.", "Spin–orbit coupling is left out, which can move the gradients at and beside Sn. In our tests it moved some heavy elements' by next to nothing, and Bi's in Bi₂Se₃ by over half."], "caution": "Some of these results are doubtful; see the notes after them.", "structure": {"cell": {"a": 4.389, "c": 6.844}, "sites": [["Ca", "1a", 0, 0, 0], ["Ca", "1b", 0.5, 0.5, 0.3836], ["Ru", "2c", 0.5, 0, 0.7084], ["Sn", "1a", 0, 0, 0.4899], ["Si", "1b", 0.5, 0.5, 0.8489]], "relaxed_in": "r²SCAN", "starting_structure": "a calculated one from the Open Quantum Materials Database"}, "values": {"sites": {"Ca1": {"Vzz_1e21_V_per_m2": -1.91, "asymmetry": 0.0, "Vzz_axis": "along c", "isotope": "43Ca", "quadrupole_coupling_size_MHz": 1.88, "highest_NQR_line_MHz": 0.404}, "Ca2": {"Vzz_1e21_V_per_m2": -0.26, "asymmetry": 0.0, "Vzz_axis": "along c (towards a neighbouring Si)", "isotope": "43Ca", "quadrupole_coupling_size_MHz": 0.261, "highest_NQR_line_MHz": 0.056}, "Ru": {"Vzz_1e21_V_per_m2": 7.82, "asymmetry": 0.18, "isotope": "101Ru", "quadrupole_coupling_size_MHz": 86.9, "highest_NQR_line_MHz": 25.9}, "Sn": {"Vzz_1e21_V_per_m2": -4.27, "asymmetry": 0.0}, "Si": {"Vzz_1e21_V_per_m2": 3.21, "asymmetry": 0.0}}}, "ground_state": {"method": "r²SCAN", "program": "dft", "energy_above_hull_meV_per_atom": 70, "magnetic_order": "none"}, "notes_on_the_results": {"notes": ["At Ru, Sn and Si, a coarser mesh of k-points may change the gradient by up to a quarter, or by 0.04 × 10²¹ V/m² where it is small."]}, "run_times": {"this_property": ["r²SCAN single point with electric field gradients (6 atoms, 3,042 k-points): 19 s on 16 vCPUs (AMD EPYC).", "r²SCAN single point with electric field gradients (6 atoms, 1,400 k-points): 30 s on 4 vCPUs (AMD EPYC).", "Together these used 7.1 vCPU-minutes."]}}